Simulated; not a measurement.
{"series": "Films of Li2AgAl (space group F-43m) with diffuse faces", "what_changes": "the face and the current's direction", "about": "These values are gathered from the members' own records, and the series may have further members that aren't given here. A pair of members is compared in the methods that have both. The methods disagree on it if two put it in opposite orders, each by more than any stated margin, and it's otherwise too close to tell if one is within that margin. Signs are counted likewise. A percentage is null where the mean size is within the margin. Agreement between methods doesn't show that they're right.", "quantities": [{"quantity": "the resistivity at 10 nm and 295 K, in µΩ cm", "methods_and_checks": ["Plane-wave PAW DFT, on perfect crystals, each at its functional's own 0 K lattice. Each film or square line is a flawless single crystal at 295 K, with the bulk's bands, and with walls that are assumed to scatter every electron diffusely. Grain boundaries, liners, surface states and confinement are left out, so the narrowest widths only show that model's limit. It's solved in the relaxation-time approximation, in which each state takes the transport time of the nearest patch of the Fermi surface in the bulk's full Boltzmann solution for scattering by phonons. A mean is over 192 evenly spread orientations, as for long grains in series. This model passed its lab check on elemental metals' films. With diffuse faces the main method differed from 16 measured rises in resistivity of thin single-crystal films, of 6 elemental metals and nearly all from one laboratory, by 39% on average (12 too low), where our limit for passing is 50%, and gave about half of the one magnet's. It differed from 12 less certain values by a factor of 1.5 on average. An earlier study of this model missed a stricter limit on more films. Lines are unchecked. No compound has a firm check. The indices count a conventional cell whose a, b and c are 6.27, 6.27 and 6.27 Å."], "members": [{"member": "(001), with the current along [110]", "r²SCAN": 11.1, "PBEsol": 10.8, "RPBE": 12.2, "r²SCAN with spin–orbit coupling": 11.2}, {"member": "(001), with the current at right angles to [110]", "r²SCAN": 11.1, "PBEsol": 10.8, "RPBE": 12.2, "r²SCAN with spin–orbit coupling": 11.2}, {"member": "(110), with the current along [1-10]", "r²SCAN": 10.2, "PBEsol": 9.85, "RPBE": 11.0, "r²SCAN with spin–orbit coupling": 10.2}, {"member": "(110), with the current at right angles to [1-10]", "r²SCAN": 10.4, "PBEsol": 10.2, "RPBE": 11.4, "r²SCAN with spin–orbit coupling": 10.5}, {"member": "(111), with the current along [10-1]", "r²SCAN": 11.2, "PBEsol": 10.8, "RPBE": 12.1, "r²SCAN with spin–orbit coupling": 11.2}, {"member": "(111), with the current at right angles to [10-1]", "r²SCAN": 11.2, "PBEsol": 10.8, "RPBE": 12.1, "r²SCAN with spin–orbit coupling": 11.2}], "agreement": {"margin": 0.1, "all methods": {"on_each_member's_sign": {"agree": 6, "disagree": 0}, "on_each_pair's_order": {"agree": 9, "disagree": 0, "too_close_to_tell": 6}}, "PBEsol against r²SCAN": {"on_each_member's_sign": {"agree": 6, "disagree": 0}, "on_each_pair's_order": {"agree": 9, "disagree": 0, "too_close_to_tell": 6}, "mean_difference": -0.325, "mean_absolute_difference_as_percent_of_the_mean_size": 3.0, "mean_absolute_difference_in_changes_between_members_as_percent_of_their_mean_size": 18.2}, "RPBE against r²SCAN": {"on_each_member's_sign": {"agree": 6, "disagree": 0}, "on_each_pair's_order": {"agree": 9, "disagree": 0, "too_close_to_tell": 6}, "mean_difference": 0.967, "mean_absolute_difference_as_percent_of_the_mean_size": 8.9, "mean_absolute_difference_in_changes_between_members_as_percent_of_their_mean_size": 29.7}, "r²SCAN with spin–orbit coupling against r²SCAN": {"on_each_member's_sign": {"agree": 6, "disagree": 0}, "on_each_pair's_order": {"agree": 9, "disagree": 0, "too_close_to_tell": 6}, "mean_difference": 0.05, "mean_absolute_difference_as_percent_of_the_mean_size": 0.5, "mean_absolute_difference_in_changes_between_members_as_percent_of_their_mean_size": 12.2}}}]}